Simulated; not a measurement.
{"formula": "Pr4O3I4", "space_group": "Pmm2", "property": "refractive index and optical absorption", "method": {"name": "r²SCAN+rVV10 by independent particles, moved to HSE06's gap, without excitons, local fields, phonons or spin–orbit coupling", "program": "our DFT code", "known_error": "We have no test with 4f electrons held in the core, and in our tests on 54 other crystals with direct gaps over 1.2 eV, it missed the refractive index measured below the gap by 3% on average."}, "notes": ["Local fields would lower the index and the absorption most for light polarised perpendicular to its layers. In our tests on four layered semiconductors, that index less the one within the layers was 0.2 to 0.6 too high, so a large birefringence may be half the real one, and a small one many times too small or of the wrong sign. If p, d or f levels of I form a band edge, spin–orbit coupling mixes them, which can brighten a weak or forbidden transition, though not one that parity forbids, and can shrink the spread between polarisations. The 4f electrons of Pr are held in the core, so every transition from or to them is missing, and the real crystal can absorb light below these onsets.", "The onsets share the error of HSE06's gap. In our tests on six semiconductors with 4f electrons in the core, HSE06's gap was narrower than the measured one, mostly an edge of absorption, by 0.35 eV on average and by up to 0.6.", "Coordinates of k are in the reciprocal axes of the conventional cell.", "The remaining notes are on the crystal's structure and ground state.", "Pr is calculated as trivalent, with its 4f electrons held in the core, so their moment and levels are left out. Its PAW file is pslibrary's, regenerated with an added f projector that was set by agreement with VASP.", "Pr's filled 4f level can really lie above the anions' bands, and narrow the gap greatly.", "The ground state's values with spin–orbit coupling are our DFT code's without it, plus the changes that VASP finds in r²SCAN, since our DFT code can't add it with our PAW files that hold 4f electrons in the core."], "caution": "The crystal's structure or ground state is in some doubt; see the notes after the results.", "values": {"refractive_index_at_long_wavelengths": 2.43, "electronic_permittivity": 5.91, "refractive_index_at_589_nm": 2.23, "refractive_index_at_589_nm_by_polarisation": {"along a": 2.12, "along b": 2.65, "along c": 1.92}, "birefringence_at_long_wavelengths": 0.187, "birefringence_at_589_nm": 0.731, "abbe_number": null, "onset_of_direct_absorption_at_1_per_μm_eV": 1.68, "onset_above_band_gap_eV": 0.41, "onset_of_direct_absorption_at_10_per_μm_eV": 1.8, "direct_absorption_at_589_nm_per_μm": 13, "efficiency_of_an_ideal_solar_cell_0.5_μm_thick_by_direct_absorption_percent": 20.4}, "structure": {"cell": {"a": 4.078, "b": 8.181, "c": 9.162}, "sites": [["Pr", "1a", 0, 0, 0], ["Pr", "1b", 0, 0.5, 0.0055], ["Pr", "2h", 0.5, 0.2467, 0.7385], ["O", "1c", 0.5, 0, 0.8721], ["O", "2g", 0, 0.2553, 0.8708], ["I", "1a", 0, 0, 0.5355], ["I", "1b", 0, 0.5, 0.5463], ["I", "2h", 0.5, 0.2511, 0.2024]], "relaxed_in": "r²SCAN+rVV10", "starting_structure": "a calculated one from the Open Quantum Materials Database"}, "ground_state": {"method": "r²SCAN+rVV10", "program": "our DFT code", "energy_above_hull_meV_per_atom": 0, "magnetic_order_without_4f_moments": "none"}, "notes_on_the_results": {"notes": ["Every transition is moved up by 0.38 eV, which makes the least direct gap 1.66 eV, as in HSE06. The band gap in HSE06 is 1.27 eV, and without phonons nothing is absorbed between the two.", "The transition across r²SCAN+rVV10's least direct gap, at a point near k = (0.37, 0, 0), is weak: its Kane energy 2|p|²/m is 0.18 eV, as a mean over polarisations (0.00 along a, 0.53 along b and 0.00 along c). No transition at that point up to 3.0 eV higher has a mean Kane energy of 1 eV.", "Some polarisation reaches 1 per μm at 1.66 eV, and at 1.74 eV all of them do, a spread of 0.09 eV. By axis, it is first reached at 1.72 eV along a, 1.66 eV along b and 1.74 eV along c.", "Up to 9 eV, the mean ε₂, smoothed by 0.1 eV, has peaks of 4.2 at 1.9 eV, 2.3 at 3.1 eV, 1.8 at 4.4 eV and 8.0 at 7.0 eV.", "Light of 589 nm lies above the direct gap, so the index there is the real part of a complex one, which we haven't tested and which can change fast with the wavelength. The mean index doesn't rise from 656 nm to 486, where it is 2.66 and 2.40, so it has no Abbe number.", "Sunlight (AM1.5G) offers 36.7 mA/cm² above the band gap of 1.27 eV, of which a film 500 nm thick on a mirror, with no reflection at its front, absorbs 23.1 by direct transitions. With only the radiative loss of a perfect absorber with that gap, a film's efficiency would be 20.4%. With so indirect a gap a real film also absorbs with a phonon's help, as silicon does, and could be far more efficient.", "The remaining notes are on the crystal's structure and ground state.", "At its size, the gap in r²SCAN+rVV10 is typically 20 to 40% too narrow, by our tests, and can be under half the real one."]}, "run_times": {"this_property": ["Our DFT code, HSE06 single point with band energies (11 atoms, 72 k-points, bands at 9 k-points): 11 min on 16 vCPUs (Intel Xeon).", "Our DFT code, r²SCAN+rVV10 single point with independent-particle optics (11 atoms, 108 k-points, 140 bands, k·p interpolation between the k-points): 4.2 min on 4 vCPUs (Intel Xeon).", "Our DFT code, r²SCAN+rVV10 single point with independent-particle optics (11 atoms, 108 k-points, 1 k-point for the optics, 38 empty bands): 70 s on 4 vCPUs (Intel Xeon).", "Together these used 3.2 vCPU-hours."]}}